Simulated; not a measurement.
{"formula": "Zr3Fe4Sn4", "space_group": "Pnma", "property": "magnetic ground state among collinear orders", "method": {"name": "r²SCAN", "program": "dft", "known_error": "On metals of V to Ni other than oxides and halides in our tests, it told rightly whether a magnet has a net moment or is an antiferromagnet in 82 of 96, made strong magnets' net moments 14% too large on average, and gave moments to 13 of 22 that have no magnetic order. Its competing phases and elements may have used any of our builds. Put on one zero, their energies agreed within 0.13 meV per atom in nine of ten, but about one magnetic run in fifty ended in another state."}, "notes": ["The moments are spins alone, and a site's is that within a sphere whose radius is about 0.4 of its atom's shortest bond.", "A label such as Zr1 counts that element's sites, in the structure's order.", "The values with spin–orbit coupling rest on a further run, with no atom moved and the spins started along c. All the others leave it out.", "r²SCAN puts the magnetic metals Cr, Fe and Co too low in energy beside many of their compounds, so one that has been made can seem unstable, most of all where that element is among its competing phases.", "Plain r²SCAN's moments in the antiferromagnetic metals that we tested were about right where the measured ones are large, but 1 to 2 μB too high where those are about 2 μB or less. Plain r²SCAN also gives moments, small or large, to many metals that have no magnetic order."], "caution": "Some of these results are doubtful; see the notes after them.", "structure": {"cell": {"a": 8.217, "b": 9.005, "c": 10.751}, "sites": [["Zr", "4c", 0.0572, 0.25, 0.0544], ["Zr", "8d", 0.0552, 0.549, 0.6357], ["Fe", "4c", 0.136, 0.25, 0.7647], ["Fe", "4c", 0.1929, 0.25, 0.523], ["Fe", "8d", 0.207, 0.0084, 0.9012], ["Sn", "4c", 0.2377, 0.25, 0.2892], ["Sn", "4c", 0.39, 0.25, 0.9208], ["Sn", "8d", 0.1109, 0.5682, 0.1438]], "relaxed_in": "r²SCAN", "starting_structure": "a calculated one from the Open Quantum Materials Database"}, "values": {"magnetic_order": "antiferromagnetic", "kind_of_order_is_decided_in_this_method": true, "net_moment_μB_per_formula_unit": 0.0, "site_moments_μB": {"Zr1": [0.07, -0.07], "Fe1": [2.77, -2.77], "Fe2": [2.66, -2.66], "Fe3": [2.7, -2.7]}, "with_spin_orbit": {"sizes_of_spin_moments_μB": {"Fe": {"from": 2.66, "to": 2.77}}}, "without_it_on_the_same_k_points": {"sizes_of_spin_moments_μB": {"Fe": {"from": 2.66, "to": 2.77}}}, "list_of_orders": [{"order": "the ground state's order (spins opposed in none of the Fe1–Fe2 pairs at 2.68 Å, none of the Fe1–Fe3 pairs at 2.70 Å and all of the Fe3–Fe3 pairs at 4.00 Å)", "energy_meV_per_magnetic_atom": -49}, {"order": "parallel spins", "energy_meV_per_magnetic_atom": 0}, {"order": "spins opposed in half of the Fe1–Fe2 pairs at 2.68 Å, none of the Fe1–Fe3 pairs at 2.70 Å and half of the Fe3–Fe3 pairs at 4.00 Å", "energy_meV_per_magnetic_atom": 4.3}, {"order": "spins opposed in all of the Fe1–Fe2 pairs at 2.68 Å, none of the Fe1–Fe3 pairs at 2.70 Å and none of the Fe3–Fe3 pairs at 4.00 Å", "energy_meV_per_magnetic_atom": 29}]}, "ground_state": {"method": "r²SCAN", "program": "dft", "energy_above_hull_meV_per_atom": 61}, "notes_on_the_results": {"notes": ["By their coarse meshes of k-points, the list's energies can be several meV off.", "Spins are parallel out to 2.79 Å, and opposed in all of the Fe3–Fe3 pairs at 4.01 Å and in all of the Fe1–Fe1 pairs at 4.12 Å.", "This is the lowest state found from 83 collinear starts. The list's distances and energies, per Fe, are from rougher runs with fewer k-points, on the structure relaxed from parallel spins. With the two compared states relaxed and with the full k-points, this state lies 56 meV per Fe below parallel spins. The list leaves out further states, from +10.1 up."]}}